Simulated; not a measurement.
{"material": "amorphous Sn₆₀Zn₃₃Al₇ oxide", "nominal_atomic_percent": {"Al": 2.66, "O": 62.05, "Sn": 22.77, "Zn": 12.52}, "how_its_cells_were_made": "The learned potential PET-MAD-S 1.6 cooled 6 melts of about 100 atoms (starting temperature 3000 to 3600 K) at 66 to 240 K/ps, with its pressure corrected to DFT's, to 45% of their starting temperature, and then to 300 K in a few ps. VASP, in r²SCAN+rVV10 without spin, then relaxed each glass's atoms and volume at 0 K. Springs kept the hot anions from pairing. So fast a quench leaves more disorder than a real glass has, and the composition may really crystallise or unmix.", "cell": "Number 3 of 6. One cell's values scatter about the glass's.", "atoms_in_the_cell": {"Al": 2, "O": 62, "Sn": 23, "Zn": 13}, "structure": {"method": "A learned potential's quench, last relaxed in r²SCAN+rVV10 by our DFT code.", "cubic_cell_side_angstrom": 10.685, "positions_angstrom": {"Al": [[6.68, 8.53, 3.88], [1.33, 2.71, 10.31]], "O": [[9.15, 3.44, 2.46], [2.74, 7.45, 5.03], [6.39, 6.99, 6.28], [9.9, 3.63, 6.82], [8.47, 6.8, 9.83], [7.3, 6.74, 3.59], [1.29, 2.18, 8.62], [9.1, 6.09, 1.41], [0.95, 4.32, 0.24], [7.08, 9.04, 2.22], [3.89, 10.29, 2.47], [0.01, 1.93, 0.51], [8.42, 0.72, 1.48], [5.01, 7.62, 3.75], [7.61, 9.42, 10.37], [3.0, 2.12, 3.22], [10.1, 10.58, 9.33], [9.0, 6.52, 6.9], [3.1, 8.36, 9.32], [3.41, 5.81, 10.22], [10.54, 0.44, 2.81], [9.88, 8.78, 1.25], [9.98, 5.95, 4.7], [6.24, 0.04, 7.8], [5.72, 10.07, 4.57], [4.1, 0.7, 9.15], [0.55, 5.28, 8.53], [8.7, 4.08, 10.24], [4.01, 4.79, 2.19], [8.99, 0.95, 7.21], [1.6, 10.03, 0.58], [4.3, 3.16, 8.02], [7.5, 4.08, 4.99], [7.48, 1.5, 9.74], [1.0, 6.24, 2.2], [6.62, 2.67, 7.14], [3.62, 6.0, 7.59], [4.86, 9.51, 0.04], [8.17, 9.19, 4.71], [6.15, 6.67, 0.9], [0.94, 3.77, 3.33], [4.1, 8.75, 6.77], [0.85, 1.58, 5.56], [8.0, 1.35, 4.71], [8.15, 8.89, 7.59], [0.75, 7.16, 10.28], [3.78, 2.07, 5.74], [5.71, 7.84, 8.99], [6.5, 5.32, 8.79], [2.84, 2.23, 0.47], [3.18, 7.65, 1.57], [1.08, 7.39, 7.16], [5.46, 3.55, 10.43], [1.85, 4.6, 5.95], [2.09, 10.54, 7.61], [1.29, 8.83, 3.18], [5.24, 1.22, 0.89], [0.18, 9.7, 5.99], [6.57, 4.24, 1.99], [5.59, 2.26, 3.41], [2.82, 10.17, 4.81], [4.83, 5.07, 4.92]], "Sn": [[2.08, 6.68, 8.77], [10.14, 5.55, 10.24], [3.26, 8.61, 3.43], [2.08, 3.02, 4.84], [5.75, 2.05, 8.91], [0.31, 0.79, 7.45], [4.48, 7.52, 10.68], [10.29, 10.68, 0.71], [10.18, 5.15, 2.93], [0.09, 5.4, 6.53], [5.64, 5.69, 3.12], [8.08, 7.88, 0.91], [1.11, 8.07, 1.36], [7.36, 7.06, 8.08], [8.36, 2.69, 6.19], [2.08, 8.96, 6.36], [3.46, 0.24, 0.55], [8.14, 10.5, 8.78], [4.69, 9.52, 8.51], [4.33, 0.81, 4.14], [6.95, 4.92, 0.03], [4.61, 2.93, 1.71], [4.42, 6.8, 5.97]], "Zn": [[3.01, 1.72, 7.69], [9.39, 8.44, 6.11], [7.46, 2.9, 3.38], [4.56, 4.85, 8.85], [5.21, 3.49, 6.05], [7.95, 5.93, 5.26], [8.68, 10.68, 3.42], [0.09, 2.29, 2.54], [8.68, 2.44, 0.56], [0.89, 10.58, 4.29], [6.64, 10.58, 1.0], [7.1, 10.52, 5.88], [2.37, 5.23, 1.28]]}}, "density": {"method": "The volume that VASP's r²SCAN+rVV10 gave after the learned potential's quench.", "known_error": "It was 4% from the measured density (root mean square) in 45 oxide glasses and dense films.", "g_per_cm3": 6.3}, "thermal_conductivity": {"method": "Calculated by the harmonic theory of Allen and Feldman, in r²SCAN+rVV10 without spin, by our plane-wave PAW DFT code. That relaxed the cell's atoms again at its volume, to 0.003 eV/Å, and found its force constants by perturbation theory, at 500 eV and Γ. They were interpolated to 4×4×4 wavevectors, with the long-ranged forces of the Born charges. A mode's diffusivity sums its couplings to the others by the heat flux, and we gave that sum's delta function a Gaussian's standard deviation of 1.1 meV, which is four spacings of the lower half of the modes. The modes have Bose–Einstein statistics, and the structure is frozen at every temperature. Anharmonicity, the long free paths of sound waves, any electrons' heat and a film's interfaces are left out.", "known_error": "It usually reads low, and it failed its check on films. For about 55 bulk oxide glasses at room temperature, it gave a median 0.8 of the measured value, and 0.65 to 1.1 for eight in ten. About a quarter of those were measured as diffusivities, which we multiplied by our own heat capacities. For 19 oxide and nitride films the median was 0.8 too, but that range was 0.5 to 1.6, and it predicted the changes between one laboratory's films no better than assuming none. In–Zn and In–Ga–Zn oxides read 0.45 to 0.75, and no oxide of Hf or Zr could be checked. Other temperatures are nearly unchecked, and the cold values can be much lower still, as Si₃N₄'s was at 100 K.", "cautions": ["Some of these results are doubtful; see the notes after them."], "at_300_k_w_per_m_k": 0.805, "along_x_y_and_z_at_300_k_w_per_m_k": [0.809, 0.818, 0.788], "by_temperature_w_per_m_k": {"100 K": 0.426, "150 K": 0.574, "200 K": 0.679, "250 K": 0.753, "300 K": 0.805, "400 K": 0.869, "500 K": 0.904, "600 K": 0.925}, "notes_on_the_results": {"cautions": ["In this cell, the Bragg reflections are near or over our limit for a glass, so there may be some crystalline order."]}}, "dielectric_response": {"method": "Perturbation theory in r²SCAN+rVV10 by our DFT code, on a shifted 2×2×2 mesh, with the ions' part from the harmonic modes at Γ. One soft mode can dominate that part in a cell.", "known_error": "These weren't themselves checked against measurements. In 356 oxide cells both constants were a median 2% above those of a method in VASP, whose static constant erred by about 25% against measured oxides. That one was 1.6 to 1.8 times too high for five of nine films with much La or Zr, and only 0.4 to 0.6 of the four highest measured constants, those of Nb₂O₅, SrTa₂O₆, LaLuO₃ and a bismuth borate.", "electronic_dielectric_constant": 4.21, "static_dielectric_constant": 14.2, "mean_born_charges_e": {"Al": 2.99, "O": -2.07, "Sn": 4.07, "Zn": 2.21}}, "notes_on_the_results": {"remarks": ["1 of the 6 melts showed Bragg peaks at first, and ended amorphous only when cooled again, faster."]}, "run_times": ["r²SCAN+rVV10 relaxation, perturbation theory with a field and Allen–Feldman sums in our DFT code (100 atoms): 729 s on 16 vCPUs (AMD EPYC)."]}